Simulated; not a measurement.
{"formula": "Y3Zn9Sn2", "space_group": "Immm", "property": "Bader charges", "method": {"name": "r²SCAN, with Bader's analysis of the density", "program": "our DFT code", "known_error": "In our tests on over 100 crystals, our DFT code's and VASP's mean charges of an element differed by 0.01 e in the median, and by about 0.3 e at most, in perchlorates, where our DFT code's match a calculation with all the electrons."}, "notes": ["Sites are numbered by element in the order of the structure's list, and are given only where an element's atoms differ by 0.05 e or more.", "A Bader charge is not an oxidation state: in a salt it's usually smaller, and in an alloy it also counts how the atoms share the space.", "Our own script averages the atoms' charges, and gives any maximum of the density on a bond between two like atoms of a non-metal or metalloid to those atoms.", "Electrons between the atoms, as in an electride, count as an atom's unless the density has a maximum there.", "The values leave out spin–orbit coupling."], "structure": {"cell": {"a": 4.212, "b": 9.954, "c": 12.646}, "sites": [["Y", "2a", 0, 0, 0], ["Y", "4i", 0, 0, 0.307], ["Zn", "2d", 0.5, 0, 0.5], ["Zn", "8l", 0, 0.2665, 0.1582], ["Zn", "8l", 0, 0.3784, 0.3377], ["Sn", "4h", 0, 0.2091, 0.5]], "relaxed_in": "r²SCAN", "starting_structure": "a calculated one from the Alexandria database"}, "values": {"mean_charges_e": {"Y": 1.63, "Zn": -0.42, "Sn": -0.56}, "charges_of_unlike_sites_e": {"Zn1": -0.26, "Zn2": -0.34, "Zn3": -0.54}, "mean_basin_volumes_Å3": {"Y": 16.5, "Zn": 18.2, "Sn": 25.8}}, "ground_state": {"method": "r²SCAN", "program": "our DFT code", "energy_above_hull_meV_per_atom": 78, "magnetic_order": "none"}, "run_times": {"this_property": ["Our DFT code, r²SCAN single point with Bader charges (14 atoms, 324 k-points): 16 s on 16 vCPUs (AMD EPYC)."]}}